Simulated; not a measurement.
{"formula": "C10H8N14Zn", "space_group": "P-1", "property": "orbital make-up of the electronic states", "method": {"name": "r²SCAN+rVV10, with Löwdin's projections of the states", "program": "our DFT code", "known_error": "In our tests on 61 crystals, our DFT code and VASP agreed within 0.05 eV on a centre and 1 point on a share nine times in ten, but another choice of orbitals often changes a share by 10 to 60% of itself, and typically moves a centre by 0.1 eV, or by 0.3 for an early metal's d and 0.7 for a metal's p."}, "notes": ["Our DFT code projects the states on free atoms' orbitals, made orthogonal by Löwdin's method, and our own script averages over energy, so counts and shares are approximate.", "A shell's centre is the mean energy of the middle 80% of its filled states, over all its element's atoms, and its marks are the means around their 10% and 90% points. Its count includes its share of the bonds, so a formally empty shell has one too.", "In our tests against measurement (in arXiv:1505.05245 and arXiv:2007.11150), r²SCAN put the d states of Zn and Cd 1.6 to 3.2 eV too high.", "Energies are from the valence-band top, and states are counted down to −12 eV, or −17 for Zn 3d. A shell may have gaps between its marks, so its centre is a mean and needn't be a level. Weight in a distant band can pull a mark far out, and the centre too.", "The shares of the highest filled and the lowest empty state are means over any states that are degenerate with them. Those within 0.3 eV can differ, since a flatter band nearby can outweigh that state.", "The rest of the states lies in shells that aren't named, such as most elements' outer s, or in no orbital, as between the atoms. Most metals' empty p shells aren't projected on, so their neighbours' counts and shares take in part of that weight.", "The remaining notes are on the crystal's structure and ground state.", "r²SCAN makes azides too stable beside N₂. So an azide can seem stable though the real one would release energy by giving off N₂.", "The gap in r²SCAN+rVV10 is typically 20 to 30% too narrow, by our tests."], "caution": "Some of these results are doubtful; see the notes after them.", "structure": {"cell": {"a": 8.083, "b": 8.125, "c": 11.707, "alpha": 109.82, "beta": 90.24, "gamma": 99.67}, "sites": [["Zn", "2i", 0.2007, 0.0178, 0.4808], ["C", "2i", 0.1561, 0.0573, 0.1217], ["C", "2i", 0.1666, 0.0018, 0.2202], ["C", "2i", 0.1698, 0.2388, 0.1427], ["C", "2i", 0.1951, 0.3576, 0.2627], ["C", "2i", 0.2036, 0.2883, 0.3549], ["C", "2i", 0.2583, 0.7466, 0.5963], ["C", "2i", 0.2909, 0.0285, 0.7372], ["C", "2i", 0.3177, 0.6792, 0.6787], ["C", "2i", 0.3505, 0.9744, 0.8268], ["C", "2i", 0.3649, 0.7966, 0.797], ["N", "2i", 0.026, 0.1765, 0.5803], ["N", "2i", 0.0559, 0.2924, 0.6773], ["N", "2i", 0.0852, 0.4051, 0.7705], ["N", "2i", 0.1599, 0.2882, 0.0397], ["N", "2i", 0.1734, 0.4476, 0.0534], ["N", "2i", 0.1847, 0.5855, 0.0492], ["N", "2i", 0.1892, 0.1143, 0.3354], ["N", "2i", 0.2465, 0.918, 0.6231], ["N", "2i", 0.3466, 0.8274, 0.3639], ["N", "2i", 0.4089, 0.2387, 0.5658], ["N", "2i", 0.4279, 0.7479, 0.8901], ["N", "2i", 0.4419, 0.5919, 0.8681], ["N", "2i", 0.464, 0.4561, 0.8632], ["N", "2i", 0.469, 0.7959, 0.3998], ["H", "2i", 0.1386, 0.9615, 0.0302], ["H", "2i", 0.1586, 0.8623, 0.2069], ["H", "2i", 0.208, 0.5, 0.2833], ["H", "2i", 0.2235, 0.3741, 0.4494], ["H", "2i", 0.2189, 0.662, 0.5034], ["H", "2i", 0.2805, 0.1662, 0.7567], ["H", "2i", 0.3288, 0.5402, 0.6515], ["H", "2i", 0.388, 0.0683, 0.9174]], "relaxed_in": "r²SCAN+rVV10", "starting_structure": "a measured one from the Crystallography Open Database"}, "values": {"filled_shells": {"Zn 3d": {"electrons_per_atom": 10.0, "centre_eV": -4.85, "lower_mark_eV": -6.4, "upper_mark_eV": -3.4}, "C 2p": {"electrons_per_atom": 2.7, "centre_eV": -5.48, "lower_mark_eV": -9.9, "upper_mark_eV": -1.7}, "N 2p": {"electrons_per_atom": 3.2, "centre_eV": -5.07, "lower_mark_eV": -8.6, "upper_mark_eV": -0.6}, "H 1s": {"electrons_per_atom": 0.7, "centre_eV": -6.49, "lower_mark_eV": -10.5, "upper_mark_eV": -3.8}}, "shares_within_0.3_eV_of_the_valence_band_top_percent": {"N 2p": 90, "Zn 3d": 6, "C 2p": 2, "the rest": 2}, "shares_within_0.3_eV_of_the_conduction_band_bottom_percent": {"N 2p": 59, "C 2p": 35, "the rest": 6}, "shares_of_the_highest_filled_state_percent": {"N 2p": 91, "Zn 3d": 7, "C 2p": 1, "the rest": 1}, "shares_of_the_lowest_empty_state_percent": {"N 2p": 52, "C 2p": 43, "the rest": 5}}, "ground_state": {"method": "r²SCAN+rVV10", "program": "our DFT code", "energy_above_hull_meV_per_atom": 377, "magnetic_order": "none"}, "notes_on_the_results": {"notes": ["What a shell has below the lowest energy that is counted, as in the 2s bands of N, O and F, is left out, so its count can be short. That limit may run through a band here, so the marks and centres of H 1s may depend on it."]}, "run_times": {"this_property": ["Our DFT code, r²SCAN+rVV10 single point with density of states (66 atoms, 48 k-points, 280-point k-mesh for the density of states): 3.6 min on 16 vCPUs (AMD EPYC)."]}}